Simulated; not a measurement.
{"formula": "La14MgSn", "space_group": "P4/mmm", "property": "a calculation that gave no result", "of": {"calculation": "a Mössbauer calculation", "settings": {"element": "Sn"}}, "method": {"name": "a Mössbauer calculation, for the crystal as relaxed in r²SCAN", "program": "dft"}, "caution": "The crystal's structure or ground state is in some doubt; see the notes after the results.", "structure": {"cell": {"a": 7.364, "c": 10.435}, "sites": [["La", "1a", 0, 0, 0], ["La", "1c", 0.5, 0.5, 0], ["La", "2e", 0, 0.5, 0.5], ["La", "2f", 0, 0.5, 0], ["La", "8r", 0.2525, 0.2525, 0.2569], ["Mg", "1b", 0, 0, 0.5], ["Sn", "1d", 0.5, 0.5, 0.5]], "relaxed_in": "r²SCAN", "starting_structure": "a calculated one from the Alexandria database"}, "ground_state": {"method": "r²SCAN", "program": "dft", "energy_above_hull_meV_per_atom": 20, "magnetic_order": "antiferromagnetic"}, "notes_on_the_results": {"notes": ["The electrons settled in another state when they were calculated again.", "The remaining notes are on the crystal's structure and ground state.", "Only some starts reach its moments, and DFT often gives such a metal moments that the real one lacks, so this one's may not be real."]}, "run_times": {"this_calculation": ["r²SCAN single point with electric field gradients, 2 runs (32 atoms, 100 k-points, spin-polarised): 4.2 to 5.0 min each on 16 vCPUs (AMD EPYC)."]}}